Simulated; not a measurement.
{"formula": "Zn7Ga", "space_group": "Fm-3m", "property": "orbital make-up of the electronic states", "method": {"name": "r²SCAN, with Löwdin's projections of the states", "program": "our DFT code", "known_error": "In our tests on 61 crystals, our DFT code and VASP agreed within 0.05 eV on a centre and 1 point on a share nine times in ten, but another choice of orbitals often changes a share by 10 to 60% of itself, and typically moves a centre by 0.1 eV, or by 0.3 for an early metal's d and 0.7 for a metal's p."}, "notes": ["Our DFT code projects the states on free atoms' orbitals, made orthogonal by Löwdin's method, and our own script averages over energy, so counts and shares are approximate.", "A shell's centre is the mean energy of the middle 80% of its filled states, over all its element's atoms, and its marks are the means around their 10% and 90% points. Its count includes its share of the bonds, so a formally empty shell has one too.", "In our tests against measurement (in arXiv:1505.05245 and arXiv:2007.11150), r²SCAN put the d states of Zn and Cd 1.6 to 3.2 eV too high.", "Energies are from the Fermi level, and states are counted down to −17 eV. A shell may have gaps between its marks, so its centre is a mean and needn't be a level. Weight in a distant band can pull a mark far out, and the centre too.", "Densities of states are of both spins, and are converged to about 5%, except beside narrow peaks and in dips. Those at the Fermi level are averaged over about 0.1 eV, so beside a steep edge they take in its tail."], "caution": "Some of these results are doubtful; see the notes after them.", "structure": {"cell": {"a": 7.78}, "sites": [["Zn", "4a", 0, 0, 0], ["Zn", "24d", 0, 0.25, 0.25], ["Ga", "4b", 0.5, 0.5, 0.5]], "relaxed_in": "r²SCAN", "starting_structure": "a calculated one from the Alexandria database"}, "values": {"filled_shells": {"Zn 3d": {"electrons_per_atom": 10.0, "centre_eV": -7.88, "lower_mark_eV": -8.5, "upper_mark_eV": -7.3}, "Ga 4s": {"electrons_per_atom": 1.7, "centre_eV": -6.76, "lower_mark_eV": -10.3, "upper_mark_eV": -1.6}, "Ga 4p": {"electrons_per_atom": 3.4, "centre_eV": -4.36, "lower_mark_eV": -8.6, "upper_mark_eV": -0.9}}, "states_at_the_fermi_level_per_eV_per_atom": 0.31, "mean_states_per_eV_per_atom_in_ranges_from_the_fermi_level": {"−1.5 to 0 eV": 0.29, "−0.3 to 0 eV": 0.28, "0 to 0.3 eV": 0.29, "0 to 1.5 eV": 0.27}, "shares_at_the_fermi_level_percent": {"Ga 4p": 15, "Ga 4s": 4, "Zn 3d": 3, "the rest": 78}, "states_at_the_fermi_level_per_eV_per_atom_of_its_element": {"Zn 3d": 0.01, "Ga 4s": 0.089, "Ga 4p": 0.38}}, "ground_state": {"method": "r²SCAN", "program": "our DFT code", "energy_above_hull_meV_per_atom": 49, "magnetic_order": "none"}, "notes_on_the_results": {"notes": ["Within 1.5 eV of the Fermi level the density of states, per eV and atom and averaged over about 0.1 eV, is highest (0.33) at −0.55 eV. Within 1.5 eV of the Fermi level it is lowest (0.24) at +0.65 eV.", "The rest of the states lies in shells that aren't named, such as most elements' outer s, or in no orbital, as between the atoms. At the Fermi level it is so large that the named shells are a poor description. Most metals' empty p shells aren't projected on, so their neighbours' counts and shares take in part of that weight."]}, "run_times": {"this_property": ["Our DFT code, r²SCAN single point with density of states (8 atoms, 8×8×8 k-mesh, 15×15×15 k-mesh for the density of states): 28 s on 4 vCPUs (Intel Xeon)."]}}